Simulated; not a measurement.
{"formula": "Ca5Zn2Sn5", "space_group": "Immm", "property": "Mössbauer parameters", "of": {"nucleus": "119Sn"}, "method": {"name": "r²SCAN", "program": "dft", "known_error": "In our tests its isomer shifts missed 27 measured ones by 0.12 mm/s on average, and its splittings were typically a quarter off, and too large for tin(II)."}, "notes": ["The parameters are for atoms at rest. Velocities are for the γ ray of 23.87 keV. The splitting has the sign of eQVzz, for the excited level's tabulated quadrupole moment Q of −132 mb (Stone, IAEA, INDC(NDS)-0833, 2021). A site's number counts its element's sites in the structure's order.", "The isomer shift is against CaSnO₃ or SnO₂, from the density at the nucleus by a straight line that is fitted to the measured shifts of 27 sites. How well it ranks similar crystals hasn't been tested.", "Spin–orbit coupling is left out, which can move the gradients at and beside Sn. In our tests it moved some heavy elements' by next to nothing, and Bi's in Bi₂Se₃ by over half."], "structure": {"cell": {"a": 4.689, "b": 10.023, "c": 13.638}, "sites": [["Ca", "2a", 0, 0, 0], ["Ca", "8l", 0, 0.308, 0.143], ["Zn", "4j", 0.5, 0, 0.1532], ["Sn", "2c", 0.5, 0.5, 0], ["Sn", "4h", 0, 0.3043, 0.5], ["Sn", "4i", 0, 0, 0.2584]], "relaxed_in": "r²SCAN", "starting_structure": "a calculated one from the Alexandria database"}, "values": {"sites": {"Sn1": {"isomer_shift_mm_per_s": 2.36, "quadrupole_splitting_mm_per_s": 1.57, "Vzz_1e21_V_per_m2": -18.1, "asymmetry": 0.53, "Vzz_axis": "along a"}, "Sn2": {"isomer_shift_mm_per_s": 2.05, "quadrupole_splitting_mm_per_s": 2.1, "Vzz_1e21_V_per_m2": -24.0, "asymmetry": 0.57, "Vzz_axis": "along a"}, "Sn3": {"isomer_shift_mm_per_s": 1.85, "quadrupole_splitting_mm_per_s": 1.12, "Vzz_1e21_V_per_m2": -12.3, "asymmetry": 0.79, "Vzz_axis": "along b"}}, "mean_isomer_shift_mm_per_s": 2.03}, "ground_state": {"method": "r²SCAN", "program": "dft", "energy_above_hull_meV_per_atom": 63, "magnetic_order": "none"}, "notes_on_the_results": {"notes": ["By Löwdin's projections, Sn1's valence shell holds 1.54 s and 2.76 p electrons, of which the p orbital along the axis of Vzz holds 1.18 electrons, and the two across it 0.79 each on average; Sn2's valence shell holds 1.48 s and 3.41 p electrons, of which the p orbital along the axis of Vzz holds 1.29 electrons, and the two across it 1.06 each on average; Sn3's valence shell holds 1.51 s and 3.64 p electrons, of which the p orbital along the axis of Vzz holds 1.33 electrons, and the two across it 1.16 each on average. These counts move charge from anions to cations, so they compare only between sites with like neighbours, and to about 0.03 electron. In our tests such counts followed large changes of a gradient, but not always those of about 10%. In a few test crystals an s electron was worth about +3.6 mm/s of shift, and a p electron −0.4.", "The remaining notes are on the crystal's structure and ground state.", "The crystal's relaxation began in space group C2/m with 12 atoms in the primitive cell, and ended within 0.03 Å of the higher symmetry of space group Immm."]}, "run_times": {"this_property": ["r²SCAN single point with electric field gradients, 2 runs (12 atoms): 11 s (288 k-points) and 30 s (675 k-points) on 16 vCPUs (AMD EPYC).", "r²SCAN single point (12 atoms, 288 k-points): 23 s on 16 vCPUs (AMD EPYC).", "Together these used 17 vCPU-minutes."]}}